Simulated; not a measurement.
{"formula": "Hf4N", "space_group": "Pm-3m", "property": "optical response and colour of a metal", "method": {"name": "r²SCAN", "program": "dft", "known_error": "In our tests on 21 metals, its reflectance near 633 nm missed the measured one by 4 percentage points in the median, but by 19 to 28 in copper, TiN and AuAl₂, and in an earlier test by 38 in VN."}, "notes": ["The spectrum is that of independent particles, without local fields or spin–orbit coupling. The free electrons' damping isn't calculated, but taken as 0.1 eV. The transitions between bands are smeared by 0.1 eV, and their lifetimes, which would smooth peaks and dips, are left out.", "A reflectance is a flat surface's at normal incidence, and the colour is that of its mirror reflection in daylight. They and ε are means over polarisations. The film is free-standing and has that mean ε, and the sunlight is AM1.5G. The sphere is far smaller than the wavelength, and a value for a range is a mean over photon energy. The dip is the lowest clear local minimum from 390 to 750 nm, and its place is only rough.", "The lowest plasmon is taken as the first energy at which ε₁ rises through zero with an ε₂ under 2, or under 5 if that zero is sharp. The strongest peak of energy loss can lie far higher. Over 8 eV ε₁ often grazes zero, so the plasmon can be many eV wide, and another zero could have counted. Its energy hasn't been tested against measurement."], "values": {"unscreened_plasma_energy_of_free_electrons_eV": 4.14, "lowest_plasmon_eV": 12.63, "interband_onset_eV": null, "reflectance_percent": {"450 nm": 46, "550 nm": 47, "633 nm": 54, "650 nm": 54}, "permittivity_at_633_nm": {"ε1": -0.7, "ε2": 20}, "dip_in_reflectance": {"wavelength_nm": 430, "reflectance_percent": 45}, "interband_ε2": {"0.5 eV": 39, "0.75 eV": 28, "1 eV": 22, "1.25 eV": 24, "1.5 eV": 27, "2 eV": 19, "3 eV": 14, "5 eV": 7.3}, "plasmonic_quality_−ε1/ε2_at_633_nm": 0.03, "colour_CIELAB": {"L*": 75, "a*": 5, "b*": 3, "C*": 6}, "sunlight_absorbed_by_an_opaque_piece_percent": 46, "daylight_through_a_10_nm_film_percent": 29, "absorption_of_a_small_sphere_in_water_um2_per_um3": {"400 to 700 nm": 15, "700 to 1350 nm": 5.6}, "mean_interband_ε2_from_800_to_2500_nm": 27}, "structure": {"cell": {"a": 4.494}, "sites": [["Hf", "1a", 0, 0, 0], ["Hf", "3c", 0, 0.5, 0.5], ["N", "1b", 0.5, 0.5, 0.5]], "relaxed_in": "r²SCAN", "starting_structure": "a calculated one from the Alexandria database"}, "ground_state": {"method": "r²SCAN", "program": "dft", "energy_above_hull_meV_per_atom": 82, "magnetic_order": "none"}, "notes_on_the_results": {"notes": ["The mean ε₁ first rises through zero at 1.01 eV, but with an ε₂ of 24 that is too damped to count as a plasmon. The lowest zero that is sharp, or has little loss, is the plasmon at 12.63 eV.", "The mean ε₂ of the transitions between bands is already over 1 at 0.3 eV, the lowest energy that is looked at, so no onset is given. A clear window, in which it stays under 1 just above the plasmon, is looked for only where the plasmon lies under 5 eV.", "The absorption of a small sphere of it in water has no strong, clear peak between 0.5 and 5 eV, but rises to 71 μm² per μm³ by 5 eV. The sphere's plasmon needs ε₁ near −3.5 and a small ε₂."]}, "run_times": {"this_property": ["r²SCAN single point with independent-particle optics (5 atoms, 686 k-points, 48 empty bands): 5.0 min on 4 vCPUs (AMD EPYC)."]}}